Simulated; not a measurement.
{"formula": "Cs4UO5", "space_group": "I4/m", "property": "spin–orbit splittings at the band edges", "method": {"name": "r²SCAN with spin–orbit coupling", "program": "dft", "known_error": "In our tests on 11 semiconductors with no atom heavier than tellurium, r²SCAN's split-off energies were typically 5% under the measured ones (in Carrier and Wei, arXiv:cond-mat/0403409), while its gaps are usually too narrow, and its spin splittings have had only one test against measurement (Sakano et al., arXiv:1205.3005)."}, "notes": ["The bands, and so the gap, were made self-consistent with spin–orbit coupling, with no atom moved.", "The crystal has an inversion, which with time reversal keeps every level twofold, so no band's spins are split.", "Coordinates of k are in the reciprocal axes of the conventional cell.", "The remaining notes are on the crystal's structure and ground state.", "Where empty 5f levels set the gap, that in r²SCAN can be far narrower than a hybrid functional's, and we haven't tested it against measurement.", "With spin–orbit coupling a gap in r²SCAN is usually too narrow, so it needn't be nearer the real one than the gap without."], "values": {"r²SCAN_gap_without_the_coupling_eV": 2.3, "r²SCAN_gap_with_the_coupling_eV": 2.06, "valence_top_at": "zone-boundary point k = (0.5, 0.5, 0)", "conduction_bottom_at": "near k = (0, 0, 0.55)", "valence_split_off_energy_eV": 0.39, "valence_spin_splitting_meV": 0, "valence_spin_splitting_coefficient_α_eV_Å": 0, "conduction_spin_splitting_meV": 0, "conduction_spin_splitting_coefficient_α_eV_Å": 0}, "structure": {"cell": {"a": 9.639, "c": 5.095}, "sites": [["Cs", "8h", 0.1938, 0.3899, 0], ["U", "2a", 0, 0, 0], ["O", "2b", 0, 0, 0.5], ["O", "8h", 0.0716, 0.8051, 0]], "relaxed_in": "r²SCAN", "starting_structure": "a guess, made by putting other elements into another crystal's structure, and relaxing or resizing it with learned potentials"}, "ground_state": {"method": "r²SCAN", "program": "dft", "energy_above_hull_meV_per_atom": 81, "magnetic_order": "none"}, "notes_on_the_results": {"notes": ["Without the coupling, the valence edge at the zone-boundary point k = (0.5, 0.5, 0) has three levels within 183 meV. With it, the second pair of levels there lies 160 meV lower than the first, and the third 488 meV lower. That fits one threefold level which the crystal field has split, with a split-off energy of 385 meV, though the levels' orbitals weren't examined.", "Without the coupling, the conduction edge isn't a threefold level that lies clear of the other bands, so it gets no split-off energy.", "The remaining notes are on the crystal's structure and ground state.", "The crystal lies 81 meV per atom above another structure of this formula, one from our own calculations in space group I4/m too but with its atoms arranged differently."]}, "run_times": {"this_property": ["r²SCAN+SOC single point with band energies (10 atoms, 45 k-points, with a search for the band edges over many further k-points): 7 s on 16 vCPUs (Intel Xeon)."]}}